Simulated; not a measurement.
{"formula": "Rb5Cr2S6", "space_group": "C2/c", "property": "orbital make-up of the electronic states", "method": {"name": "r²SCAN+rVV10, with Löwdin's projections of the states", "program": "our DFT code", "known_error": "In our tests on 61 crystals, our DFT code and VASP agreed within 0.05 eV on a centre and 1 point on a share nine times in ten, but another choice of orbitals often changes a share by 10 to 60% of itself, and typically moves a centre by 0.1 eV, or by 0.3 for an early metal's d and 0.7 for a metal's p."}, "notes": ["Our DFT code projects the states on free atoms' orbitals, made orthogonal by Löwdin's method, and our own script averages over energy, so counts and shares are approximate.", "A shell's centre is the mean energy of the middle 80% of its filled states, over all its element's atoms, and its marks are the means around their 10% and 90% points. Its count includes its share of the bonds, so a formally empty shell has one too.", "Energies are from the valence-band top, and states are counted down to −17 eV. A shell may have gaps between its marks, so its centre is a mean and needn't be a level. Weight in a distant band can pull a mark far out, and the centre too.", "The shares of the highest filled and the lowest empty state are means over any states that are degenerate with them. Those within 0.3 eV can differ, since a flatter band nearby can outweigh that state.", "The rest of the states lies in shells that aren't named, such as most elements' outer s, or in no orbital, as between the atoms. Most metals' empty p shells aren't projected on, so their neighbours' counts and shares take in part of that weight.", "These states are calculated without spin–orbit coupling, which would split Rb 4p.", "The remaining notes are on the crystal's structure and ground state.", "r²SCAN+rVV10 can choose the wrong magnetic order, or give one to a crystal that really has none."], "caution": "The crystal's structure or ground state is in some doubt; see the notes after the results.", "structure": {"cell": {"a": 12.637, "b": 7.878, "c": 17.184, "beta": 101.59}, "sites": [["Rb", "4e", 0, 0.1136, 0.25], ["Rb", "8f", 0.0573, 0.2409, 0.9978], ["Rb", "8f", 0.1608, 0.4234, 0.7201], ["Cr", "8f", 0.2284, 0.3576, 0.4283], ["S", "8f", 0.0671, 0.4422, 0.3724], ["S", "8f", 0.148, 0.0533, 0.6355], ["S", "8f", 0.2259, 0.0718, 0.4391]], "relaxed_in": "r²SCAN+rVV10", "starting_structure": "a calculated one from the Alexandria database"}, "values": {"filled_shells": {"Rb 4p": {"electrons_per_atom": 6.0, "centre_eV": -11.44, "lower_mark_eV": -11.9, "upper_mark_eV": -11.1}, "Cr 3d": {"electrons_per_atom": 4.8, "centre_eV": -2.88, "lower_mark_eV": -5.4, "upper_mark_eV": -0.6}, "S 3p": {"electrons_per_atom": 5.0, "centre_eV": -2.81, "lower_mark_eV": -4.1, "upper_mark_eV": -1.4}}, "shares_within_0.3_eV_of_the_valence_band_top_percent": {"Cr 3d": 48, "S 3p": 47, "the rest": 5}, "shares_within_0.3_eV_of_the_conduction_band_bottom_percent": {"Cr 3d": 49, "S 3p": 39, "the rest": 11}, "shares_of_the_highest_filled_state_percent": {"S 3p": 49, "Cr 3d": 47, "the rest": 4}, "shares_of_the_lowest_empty_state_percent": {"Cr 3d": 51, "S 3p": 37, "the rest": 12}, "other_spins_edge_below_the_valence_band_top_eV": 1.44, "other_spins_edge_above_the_conduction_band_bottom_eV": 0.83, "top_and_bottom_have_opposite_spins": false}, "ground_state": {"method": "r²SCAN+rVV10", "program": "our DFT code", "energy_above_hull_meV_per_atom": 68, "magnetic_order": "ferromagnetic"}, "notes_on_the_results": {"notes": ["The highest energy at which Rb 4p holds most of the states is −10.93 eV, and the next band begins 6.05 eV above that.", "The remaining notes are on the crystal's structure and ground state.", "Calculated moments can open a gap as narrow as this crystal's in one that is really a metal, as r²SCAN's do in TaSe₂, though a real gap may also be wider."]}, "run_times": {"this_property": ["Our DFT code, r²SCAN+rVV10 single point with density of states (26 atoms, 75 k-points, 324-point k-mesh for the density of states, spin-polarised): 3.0 min on 16 vCPUs (AMD EPYC)."]}}